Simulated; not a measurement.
{"formula": "Na2AgRhBr6", "space_group": "R3", "property": "electric field gradients and quadrupole couplings", "method": {"name": "r²SCAN+rVV10", "program": "dft", "known_error": "In our tests on 74 crystals, 83 quadrupole couplings of various elements lay typically 10% from the measured ones, and within 25% four times in five, though small ones can be far off."}, "notes": ["The gradients are for atoms at rest. Vzz is the tensor's principal value of largest size. A coupling is the size of eQVzz/h, for the isotope's tabulated quadrupole moment Q (Stone, IAEA, INDC(NDS)-0833, 2021). A site's number counts its element's sites in the structure's order.", "The remaining notes are on the crystal's structure and ground state.", "r²SCAN+rVV10 puts Cu's and Ag's filled d levels too high, so such a compound's gap is typically 1 to 2 eV too narrow, and can close."], "structure": {"cell": {"a": 7.05, "c": 18.04}, "sites": [["Na", "3a", 0, 0, 0], ["Na", "3a", 0, 0, 0.487], ["Ag", "3a", 0, 0, 0.1982], ["Rh", "3a", 0, 0, 0.691], ["Br", "9b", 0.0212, 0.3979, 0.437], ["Br", "9b", 0.0612, 0.6968, 0.2761]], "relaxed_in": "r²SCAN+rVV10", "starting_structure": "a calculated one from the Alexandria database"}, "values": {"sites": {"Na1": {"Vzz_1e21_V_per_m2": 0.43, "asymmetry": 0.0, "isotope": "23Na", "quadrupole_coupling_size_MHz": 1.07, "highest_NQR_line_MHz": 0.536}, "Na2": {"Vzz_1e21_V_per_m2": 0.31, "asymmetry": 0.0, "isotope": "23Na", "quadrupole_coupling_size_MHz": 0.775, "highest_NQR_line_MHz": 0.387}, "Ag": {"Vzz_1e21_V_per_m2": -0.195, "asymmetry": 0.0}, "Rh": {"Vzz_1e21_V_per_m2": -0.35, "asymmetry": 0.0}, "Br1": {"Vzz_1e21_V_per_m2": 39.9, "asymmetry": 0.24, "Vzz_axis": "towards a neighbouring Rh", "isotope": "79Br", "quadrupole_coupling_size_MHz": 298, "highest_NQR_line_MHz": 150}, "Br2": {"Vzz_1e21_V_per_m2": 39.9, "asymmetry": 0.24, "Vzz_axis": "towards a neighbouring Rh", "isotope": "79Br", "quadrupole_coupling_size_MHz": 298, "highest_NQR_line_MHz": 150}}}, "ground_state": {"method": "r²SCAN+rVV10", "program": "dft", "energy_above_hull_meV_per_atom": 53, "magnetic_order": "none"}, "notes_on_the_results": {"notes": ["By Löwdin's projections, Br1's p orbital along the axis of Vzz holds 1.60 electrons, and the two across it 1.94 each on average; Br2's p orbital along the axis of Vzz holds 1.59 electrons, and the two across it 1.93 each on average. These counts move charge from anions to cations, so they compare only between sites with like neighbours, and to about 0.03 electron. In our tests such counts followed large changes of a gradient, but not always those of about 10%."]}, "run_times": {"this_property": ["r²SCAN+rVV10 single point with electric field gradients (10 atoms, 162 k-points): 45 s on 4 vCPUs (Intel Xeon).", "r²SCAN+rVV10 single point (10 atoms, 162 k-points): 38 s on 4 vCPUs (Intel Xeon).", "Together these used 5.5 vCPU-minutes."]}}